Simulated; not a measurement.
{"formula": "Rb2BaCaBr6", "space_group": "P2_1/c", "property": "electric field gradients and quadrupole couplings", "method": {"name": "r²SCAN+rVV10", "program": "dft", "known_error": "In our tests on 74 crystals, 83 quadrupole couplings of various elements lay typically 10% from the measured ones, and within 25% four times in five, though small ones can be far off."}, "notes": ["The gradients are for atoms at rest. Vzz is the tensor's principal value of largest size. A coupling is the size of eQVzz/h, for the isotope's tabulated quadrupole moment Q (Stone, IAEA, INDC(NDS)-0833, 2021). A site's number counts its element's sites in the structure's order.", "The remaining notes are on the crystal's structure and ground state.", "The gap of a halide in r²SCAN+rVV10 is typically 25 to 35% too narrow, by our tests."], "values": {"sites": {"Rb": {"Vzz_1e21_V_per_m2": -1.97, "asymmetry": 0.52, "isotope": "87Rb", "quadrupole_coupling_size_MHz": 6.34, "highest_NQR_line_MHz": 3.31}, "Ba": {"Vzz_1e21_V_per_m2": 1.39, "asymmetry": 0.61, "isotope": "137Ba", "quadrupole_coupling_size_MHz": 7.95, "highest_NQR_line_MHz": 4.21}, "Ca": {"Vzz_1e21_V_per_m2": 0.41, "asymmetry": 0.09, "isotope": "43Ca", "quadrupole_coupling_size_MHz": 0.406, "highest_NQR_line_MHz": 0.087}, "Br1": {"Vzz_1e21_V_per_m2": 6.01, "asymmetry": 0.5, "Vzz_axis": "towards a neighbouring Ca", "isotope": "79Br", "quadrupole_coupling_size_MHz": 44.8, "highest_NQR_line_MHz": 23.3}, "Br2": {"Vzz_1e21_V_per_m2": 5.89, "asymmetry": 0.26, "Vzz_axis": "at 18° to its shortest bond (to Ca)", "isotope": "79Br", "quadrupole_coupling_size_MHz": 44.0, "highest_NQR_line_MHz": 22.2}, "Br3": {"Vzz_1e21_V_per_m2": 6.3, "asymmetry": 0.37, "Vzz_axis": "towards a neighbouring Ca", "isotope": "79Br", "quadrupole_coupling_size_MHz": 47.0, "highest_NQR_line_MHz": 24.1}}}, "structure": {"cell": {"a": 7.795, "b": 8.444, "c": 13.774, "beta": 123.91}, "sites": [["Rb", "4e", 0.2843, 0.0849, 0.7523], ["Ba", "2a", 0, 0, 0], ["Ca", "2d", 0.5, 0, 0.5], ["Br", "4e", 0.1469, 0.0359, 0.2642], ["Br", "4e", 0.2537, 0.6802, 0.0569], ["Br", "4e", 0.3903, 0.2056, 0.0605]], "relaxed_in": "r²SCAN+rVV10", "starting_structure": "a calculated one from the Alexandria database"}, "ground_state": {"method": "r²SCAN+rVV10", "program": "dft", "energy_above_hull_meV_per_atom": 43, "magnetic_order": "none"}, "notes_on_the_results": {"notes": ["By Löwdin's projections, Br1's p orbital along the axis of Vzz holds 1.81 electrons, and the two across it 1.89 each on average; Br2's p orbital along the axis of Vzz holds 1.81 electrons, and the two across it 1.89 each on average; Br3's p orbital along the axis of Vzz holds 1.81 electrons, and the two across it 1.89 each on average. These counts move charge from anions to cations, so they compare only between sites with like neighbours, and to about 0.03 electron. In our tests an imbalance of under 0.2 electron followed the gradient poorly."]}, "run_times": {"this_property": ["r²SCAN+rVV10 single point with electric field gradients (20 atoms, 60 k-points): 21 s on 16 vCPUs (Intel Xeon).", "r²SCAN+rVV10 single point (20 atoms, 60 k-points): 11 s on 16 vCPUs (AMD EPYC).", "Together these used 8.5 vCPU-minutes."]}}